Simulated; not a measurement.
{"material": "amorphous C₇₀H₃₀ at 2.675 g/cm³", "nominal_atomic_percent": {"C": 70.0, "H": 30.0}, "how_its_cells_were_made": "Learned potentials (NEPs) cooled 6 melts of about 127 atoms (starting temperature 4000 K) at 8.8 K/ps, at the stated density. Of several coolings of each, the amorphous one of lowest energy was annealed by the learned potential PET-MAD. The amorphous ones were 3 from NEP89. VASP, in r²SCAN+rVV10 without spin, then relaxed each glass's atoms at 0 K. Springs hindered gas molecules from forming while it was hot. The density is an input. So fast a quench leaves far more dangling bonds than a real film has, and the composition may really crystallise or unmix.", "cell": "Number 3 of 3. One cell's values scatter about the glass's.", "atoms_in_the_cell": {"C": 89, "H": 38}, "structure": {"method": "A learned potential's quench, last relaxed in r²SCAN+rVV10 by our DFT code.", "cubic_cell_side_angstrom": 8.825, "positions_angstrom": {"C": [[5.02, 7.18, 7.49], [0.29, 4.68, 8.82], [7.5, 1.3, 0.31], [7.0, 7.78, 0.9], [5.46, 4.26, 6.56], [6.13, 3.69, 5.35], [7.31, 6.76, 8.6], [5.65, 0.16, 2.51], [4.7, 5.29, 3.02], [1.98, 2.86, 0.45], [0.83, 4.97, 5.03], [4.94, 0.35, 5.22], [5.23, 5.84, 0.61], [8.42, 2.75, 4.37], [8.5, 5.98, 0.51], [2.56, 5.25, 0.56], [3.37, 2.51, 0.03], [6.37, 4.86, 7.59], [7.35, 7.02, 2.18], [0.98, 3.5, 4.56], [0.47, 5.5, 6.42], [8.71, 6.96, 4.1], [1.68, 3.76, 3.26], [6.69, 4.02, 0.08], [5.66, 4.53, 2.47], [5.24, 0.51, 0.09], [8.59, 5.49, 4.1], [5.42, 5.04, 5.28], [4.06, 4.84, 0.28], [4.34, 0.68, 2.91], [3.98, 0.4, 4.31], [8.63, 0.28, 5.48], [0.41, 0.79, 6.72], [4.43, 3.41, 0.4], [2.79, 8.15, 7.04], [5.58, 8.59, 7.54], [2.87, 0.17, 0.79], [2.66, 6.79, 2.66], [7.51, 3.1, 5.58], [2.57, 8.79, 4.49], [6.15, 1.63, 0.22], [1.05, 1.88, 0.34], [7.94, 0.0, 0.54], [3.55, 7.19, 7.86], [3.29, 7.5, 0.51], [5.71, 2.96, 0.2], [7.21, 0.23, 5.77], [2.24, 6.61, 1.16], [7.78, 7.4, 7.38], [5.61, 8.31, 1.18], [0.98, 4.3, 2.29], [7.75, 3.32, 3.1], [2.96, 3.05, 3.07], [3.74, 0.99, 8.73], [5.41, 2.95, 4.29], [3.19, 3.05, 5.5], [2.66, 7.74, 5.6], [1.5, 4.25, 0.87], [0.1, 1.13, 4.28], [0.02, 7.61, 5.3], [8.7, 6.83, 6.48], [6.29, 0.41, 4.79], [4.19, 6.62, 2.63], [7.68, 5.63, 1.75], [8.16, 0.37, 3.16], [8.44, 4.73, 2.76], [1.44, 0.51, 0.48], [4.79, 0.64, 6.64], [2.32, 8.19, 3.07], [2.26, 1.67, 2.93], [4.62, 7.1, 1.26], [6.66, 0.4, 3.41], [0.74, 4.66, 7.42], [6.03, 6.35, 5.03], [6.94, 8.46, 7.01], [6.34, 5.02, 1.28], [8.1, 3.59, 0.09], [0.78, 7.0, 0.84], [4.24, 4.87, 4.34], [3.93, 3.4, 4.25], [5.93, 6.18, 8.19], [1.69, 1.26, 4.31], [3.0, 0.46, 2.29], [3.43, 0.64, 7.26], [1.84, 2.5, 5.25], [8.49, 2.31, 0.24], [6.19, 3.29, 3.05], [0.47, 8.36, 0.59], [8.32, 7.71, 3.03]], "H": [[1.39, 1.85, 2.33], [2.25, 5.44, 8.36], [4.56, 7.29, 3.41], [5.49, 1.92, 4.46], [5.23, 1.65, 6.75], [6.49, 6.34, 4.07], [3.01, 3.96, 6.09], [4.03, 4.92, 8.02], [3.26, 2.82, 7.8], [5.29, 7.13, 4.96], [6.43, 6.96, 2.74], [3.4, 5.46, 4.68], [2.81, 1.41, 6.87], [8.82, 1.75, 6.96], [2.16, 6.08, 3.28], [6.77, 6.62, 5.76], [3.54, 7.16, 5.33], [1.86, 7.03, 5.54], [8.08, 3.7, 6.27], [3.8, 2.42, 6.09], [1.77, 5.43, 4.78], [4.58, 3.79, 6.94], [6.01, 2.52, 2.31], [3.15, 6.23, 7.56], [7.27, 2.21, 6.15], [1.21, 3.72, 7.17], [7.3, 5.04, 7.08], [1.4, 2.34, 6.2], [8.36, 0.87, 2.23], [3.44, 3.35, 2.14], [4.98, 6.95, 6.45], [4.51, 1.75, 2.79], [1.8, 8.12, 7.47], [1.45, 0.83, 6.65], [7.68, 5.23, 4.62], [0.18, 0.13, 7.51], [1.27, 8.29, 2.85], [8.06, 2.7, 2.28]]}}, "density": {"method": "It's an input.", "g_per_cm3": 2.67}, "pressure": {"method": "The static pressure at that density, in r²SCAN+rVV10 by our DFT code.", "known_error": "It was within 1.5 GPa of VASP's in 19 films. It depends on the quench, and isn't a prediction of a deposited film's stress.", "caution": "Some of these results are doubtful; see the notes after them.", "gpa": 21.2, "notes_on_the_results": {"caution": ["At this density the quenched network is strongly compressed, so the values below aren't those of a film that is free of stress."]}}, "thermal_conductivity": {"method": "Calculated by the harmonic theory of Allen and Feldman, in r²SCAN+rVV10 without spin, by our plane-wave PAW DFT code. That relaxed the cell's atoms again at its volume, to 0.003 eV/Å, and found its force constants by perturbation theory, at 500 eV and the k-point (¼, ¼, ¼). They were interpolated to 4×4×4 wavevectors. The long-ranged forces of the Born charges are left out in this cell, where the filled and empty levels at that k-point, which may be a defect's, lie within 0.5 eV, and the levels there are smeared by 0.05 eV. A mode's diffusivity sums its couplings to the others by the heat flux, and we gave that sum's delta function a Gaussian's standard deviation of 2.9 meV, which is four spacings of the lower half of the modes. The modes have Bose–Einstein statistics, and the structure is frozen at every temperature. Anharmonicity, the long free paths of sound waves, any electrons' heat and a film's interfaces are left out.", "known_error": "It failed its check, and can read far too low. For 17 films of silicon nitride, silicon and carbon at room temperature, it gave a median 0.7 of the measured value, and 0.4 to 1.0 for eight in ten. It told them apart no better than one constant does. Hydrogenated silicon came out at a third of the measured value, and a bulk diamond-like carbon at under a tenth. Three carbon films read 0.8 to 1.5 at room temperature, and 0.4 to 0.9 at 100 K.", "cautions": ["Some of these results are doubtful; see the notes after them."], "at_300_k_w_per_m_k": 1.92, "along_x_y_and_z_at_300_k_w_per_m_k": [2.25, 1.91, 1.6], "by_temperature_w_per_m_k": {"100 K": 0.437, "150 K": 0.826, "200 K": 1.22, "250 K": 1.6, "300 K": 1.92, "400 K": 2.42, "500 K": 2.77, "600 K": 3.01}, "notes_on_the_results": {"cautions": ["In this cell, halving or doubling the Gaussian changes the value at 300 K by 14%.", "In this cell, halving or doubling the Gaussian changes the value at 100 K by 43%."]}}, "notes_on_the_results": {"remarks": ["3 of the 6 melts ended with crystallites or stacked layers, and are left out."]}, "run_times": ["r²SCAN+rVV10 relaxation, perturbation theory and Allen–Feldman sums in our DFT code (127 atoms): 421 s on 16 vCPUs (AMD EPYC)."]}